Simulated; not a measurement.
{"formula": "Sc2Rh3Sn", "space_group": "P-3m1", "property": "relaxed structure and formation energy", "method": {"name": "r²SCAN", "program": "dft", "known_error": "On alloys and other crystals with few anions or none in our tests, it missed measured formation enthalpies by 0.05 eV per atom and volumes by 1.5% on average. Its competing phases and elements may have used any of our builds. Put on one zero, their energies agreed within 0.13 meV per atom in nine of ten, but about one magnetic run in fifty ended in another state."}, "notes": ["A learned potential took the relaxation's first steps, and DFT finished it. No distortion of lower symmetry was looked for, except any that an order of spins or orbitals brings, so the crystal may be unstable against one.", "The values with spin–orbit coupling rest on a further run, with no atom moved. All the others leave it out.", "The hull is built from a list of measured and predicted phases of these elements, in the same method. Most of those were relaxed by a learned potential and then loosely by DFT, which in a few left the potential's cell as it was.", "In our tests the cohesive energies of 22 transition metals missed by 0.4 eV per atom on average, and a compound carries its elements' errors in proportion.", "The states at the Fermi level are averaged over about 0.1 eV.", "A label such as Rh1 counts that element's sites, in the structure's order.", "The formation energy is relative to hcp Sc (ferromagnetic in r²SCAN, unlike the real metal; the moments lower that metal by about 40 meV per Sc atom), fcc Rh and grey Sn.", "Our list of phases has no other structure of this formula, so none was compared.", "r²SCAN puts grey tin, the reference for Sn, about 0.1 eV per atom too far below white tin, the metal (against the real difference in Mehl et al., arXiv:2010.07168). So a metal's formation energy can be about 0.1 eV too high for each Sn atom, as our fit to measured intermetallics also finds, with a wide scatter. That changes its energy above the hull only where elemental Sn is a competing phase."], "caution": "Some of these results are doubtful; see the notes after them.", "structure": {"cell": {"a": 4.531, "c": 5.545}, "sites": [["Sc", "2d", "1/3", "2/3", 0.1761], ["Rh", "1a", 0, 0, 0], ["Rh", "2d", "1/3", "2/3", 0.6813], ["Sn", "1b", 0, 0, 0.5]], "relaxed_in": "r²SCAN", "before_relaxation": {"source": "a calculated one from the Alexandria database", "space_group": "P-3m1", "cell": {"a": 4.562, "c": 5.583}, "sites": [["Sc", "2d", "1/3", "2/3", 0.1757], ["Rh", "1a", 0, 0, 0], ["Rh", "2d", "1/3", "2/3", 0.6817], ["Sn", "1b", 0, 0, 0.5]]}}, "values": {"formation_energy_eV_per_atom": -0.971, "energy_above_hull_meV_per_atom": 15, "cohesive_energy_eV_per_atom": 5.58, "band_gap_eV": 0.0, "states_at_fermi_level_per_eV_per_atom": 0.72, "unenhanced_sommerfeld_coefficient_mJ_per_K2_per_mol_of_atoms": 1.69, "density_g_per_cm3": 8.71, "volume_Å3_per_atom": 16.43, "magnetic_order": "none", "formation_energy_with_spin_orbit_eV_per_atom": -0.967, "band_gap_with_spin_orbit_eV": 0.0, "states_at_fermi_level_with_spin_orbit_per_eV_per_atom": 0.72, "dimensions_of_bonding": 3, "is_polar": false, "nearest_neighbours_Å": {"Sc–Rh": 2.73, "Rh–Sn": 2.77}, "neighbours": {"Sc": "8 Rh at 2.73 to 2.80 Å, 3 Sn at 3.17 Å and 3 Sc at 3.26 Å", "Rh1": "2 Sn at 2.77 Å, 6 Sc at 2.79 Å and 6 Rh at 3.16 Å", "Rh2": "5 Sc (3 at 2.73, 1 at 2.74 and 1 at 2.80 Å), 3 Sn at 2.80 Å and 3 Rh at 3.16 Å", "Sn": "8 Rh (2 at 2.77 and 6 at 2.80 Å) and 6 Sc at 3.17 Å"}, "lowest_mixture_of_other_formulas": [{"formula": "ScRh2Sn", "space_group": "I4/mmm", "share_of_atoms": 0.667, "formation_energy_eV_per_atom": -0.942, "structure_is_from": "OQMD"}, {"formula": "ScRh", "space_group": "Pm-3m", "share_of_atoms": 0.333, "formation_energy_eV_per_atom": -1.075, "structure_is_from": "the Materials Project"}], "energy_above_that_mixture_meV_per_atom": 15}, "notes_on_the_results": {"notes": ["In a separate calculation of its elastic constants at 0 K, a strain lowered the structure's energy, so it came out mechanically unstable. These values are for it undistorted.", "The relaxed crystal is itself among the listed phases, one from Alexandria.", "No lower state came from starting with parallel or opposed spins. The first, coarse run had moments, which died in the relaxation."]}, "run_times": {"relaxation_and_ground_state": ["The learned potential PET-MAD, first guess at the structure, which DFT may not use (6 atoms): 12 s on 4 vCPUs (Intel Xeon).", "r²SCAN single point, 12 runs: from 4 s (6 atoms, 972 k-points) to 20 s (12 atoms, 243 k-points, spin-polarised, light settings) on 4 vCPUs, summing to 2.1 min.", "r²SCAN relaxation, 2 runs (6 atoms, 448 k-points, spin-polarised, 7 steps): 56 to 85 s each on 4 vCPUs (Intel Xeon).", "r²SCAN single point with band energies (6 atoms, 525 k-points, bands at 231 k-points): 15 s on 4 vCPUs (Intel Xeon 6975P-C).", "r²SCAN single point with density of states (6 atoms, 243 k-points, 1,944-point k-mesh for the density of states): 13 s on 4 vCPUs (Intel Xeon 6975P-C).", "r²SCAN+SOC single point with density of states (6 atoms, 243 k-points, 1,944-point k-mesh for the density of states): 21 s on 4 vCPUs (Intel Xeon 6975P-C).", "Together these used 22 vCPU-minutes."]}}